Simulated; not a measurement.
{"formula": "Cu6Zn3As4S12", "space_group": "R3", "property": "relaxed structure and formation energy", "method": {"name": "r²SCAN", "program": "dft", "known_error": "On compounds other than oxides and halides in our tests, it missed measured formation enthalpies by 0.06 eV per atom and volumes by 1.6% on average. Its competing phases and elements may have used any of our builds. Put on one zero, their energies agreed within 0.13 meV per atom in nine of ten, but about one magnetic run in fifty ended in another state."}, "notes": ["A learned potential took the relaxation's first steps, and DFT finished it. No distortion of lower symmetry was looked for, except any that an order of spins or orbitals brings, so the crystal may be unstable against one.", "The hull is built from a list of measured and predicted phases of these elements, in the same method. Most of those were relaxed by a learned potential and then loosely by DFT, which in a few left the potential's cell as it was.", "In our tests the cohesive energies of 22 transition metals missed by 0.4 eV per atom on average, and a compound carries its elements' errors in proportion.", "A label such as Cu1 counts that element's sites, in the structure's order.", "r²SCAN puts Cu's and Ag's filled d levels too high, so such a compound's gap is typically 0.6 to 1.1 eV too narrow, and can close."], "values": {"formation_energy_eV_per_atom": -0.432, "energy_above_hull_meV_per_atom": 32, "cohesive_energy_eV_per_atom": 3.42, "band_gap_eV": 0.92, "gap_is_direct": false, "least_direct_gap_eV": 1.01, "density_g_per_cm3": 4.4, "volume_Å3_per_atom": 19.04, "magnetic_order": "none", "dimensions_of_bonding": 3, "is_polar": true, "nearest_neighbours_Å": {"As–S": 2.25, "Cu–S": 2.26, "Zn–S": 2.32}, "neighbours": {"Cu1 and Cu2": "4 S at 2.26 to 2.32 Å [CuS₄ tetrahedron, angles 103 to 122°]", "Zn": "4 S (1 at 2.32, 1 at 2.35 and 2 at 2.37 Å) [ZnS₄ tetrahedron, angles 107 to 113°]", "As1 and As2": "3 S at 2.25 to 2.36 Å [AsS₃ trigonal pyramid]", "S1 and S2": "2 Cu at 2.28 to 2.29 Å, 1 As at 2.30 to 2.32 Å and 1 Zn at 2.32 to 2.37 Å", "S3": "1 Cu at 2.32 Å, 2 Zn at 2.35 and 2.37 Å and 1 As at 2.36 Å", "S4": "1 As at 2.25 Å and 3 Cu (2 at 2.26 and 1 at 2.28 Å)"}, "shortest_distances_of_other_pairs_Å": {"Cu–Cu": 3.45, "Cu–Zn": 3.61, "Zn–Zn": 3.79}, "lowest_mixture_of_other_formulas": [{"formula": "Cu9As4S12", "space_group": "R3", "share_of_atoms": 0.667, "formation_energy_eV_per_atom": -0.323, "structure_is_by_analogy": true}, {"formula": "ZnS", "space_group": "F-43m", "share_of_atoms": 0.24, "formation_energy_eV_per_atom": -0.982, "structure_is_from": "the Materials Project"}, {"formula": "As4S4", "space_group": "P2_1/c", "share_of_atoms": 0.08, "formation_energy_eV_per_atom": -0.169, "structure_is_from": "the Materials Project"}, {"formula": "As", "share_of_atoms": 0.013}], "energy_above_that_mixture_meV_per_atom": 32}, "measured": ["Measured: density 4.3 g/cm³ (nowackiite, single crystal, calculated from cell, X-ray)."], "structure": {"cell": {"a": 13.43, "c": 9.141}, "sites": [["Cu", "9b", 0.037, 0.592, 0], ["Cu", "9b", 0.0526, 0.1674, 0.6776], ["Zn", "9b", 0.1067, 0.3584, 0.9963], ["As", "3a", 0, 0, 0.3121], ["As", "9b", 0.1629, 0.1168, 0.9969], ["S", "9b", 0.0311, 0.5977, 0.7501], ["S", "9b", 0.0453, 0.1694, 0.4274], ["S", "9b", 0.1052, 0.3551, 0.7393], ["S", "9b", 0.1921, 0.1317, 0.7541]], "relaxed_in": "r²SCAN", "before_relaxation": {"source": "a calculated one from the Materials Cloud three-dimensional crystals database, as copied in the data set Massive Atomic Diversity", "space_group": "R3", "cell": {"a": 13.318, "c": 9.058}, "sites": [["Cu", "9b", 0.0373, 0.5926, 0], ["Cu", "9b", 0.0529, 0.1672, 0.6772], ["Zn", "9b", 0.1059, 0.3582, 0.996], ["As", "3a", 0, 0, 0.3075], ["As", "9b", 0.1597, 0.1147, 0.9978], ["S", "9b", 0.0302, 0.597, 0.7513], ["S", "9b", 0.0462, 0.1706, 0.4272], ["S", "9b", 0.1052, 0.3543, 0.7387], ["S", "9b", 0.1921, 0.1313, 0.7517]]}}, "notes_on_the_results": {"notes": ["Through its 4 S, each Cu shares corners with 5 Cu (Cu–S–Cu 99 to 116°), 3 Zn and 4 As. Through its 4 S, Zn shares corners with 6 Cu, 2 Zn (Zn–S–Zn 107°) and 4 As. Through its 3 S, each As shares corners with 6 Cu and 3 Zn.", "The formation energy is relative to fcc Cu, hcp Zn, black As (not its usual form) and orthorhombic S₈.", "Another structure of this formula, one from the Materials Project in space group P1, lies 2 meV per atom above the crystal, which counts as a tie, and has nearly the same volume.", "No moments survive from a start with parallel spins.", "The band gap is indirect, from Γ to a point near k = (0, 1, 0.17). The least direct gap lies at Γ. Here k is in the reciprocal axes of the conventional cell."]}, "run_times": {"relaxation_and_ground_state": ["The learned potential PET-MAD, first guess at the structure, which DFT may not use (25 atoms): 13 s on 4 vCPUs (Intel Xeon).", "r²SCAN single point, 3 runs (25 atoms): from 38 s (3×3×3 k-mesh, spin-polarised) to 99 s (128 k-points) on 4 vCPUs (Intel Xeon), summing to 2.9 min.", "r²SCAN relaxation (25 atoms, 54 k-points, 5 steps): 49 s on 4 vCPUs (Intel Xeon 6975P-C).", "r²SCAN single point with band energies, 3 runs (25 atoms, 3×3×3 k-mesh): from 14 s (bands at 7 k-points) to 67 s (bands at 14 k-points) on 4 vCPUs, summing to 2.4 min.", "Together these used 25 vCPU-minutes."]}}